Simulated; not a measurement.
{"formula": "TeO3", "space_group": "Pna2_1", "property": "electric field gradients and quadrupole couplings", "method": {"name": "r²SCAN", "program": "dft", "known_error": "In our tests on 74 crystals, 83 quadrupole couplings of various elements lay typically 10% from the measured ones, and within 25% four times in five, though small ones can be far off."}, "notes": ["The gradients are for atoms at rest. Vzz is the tensor's principal value of largest size. A coupling is the size of eQVzz/h, for the isotope's tabulated quadrupole moment Q (Stone, IAEA, INDC(NDS)-0833, 2021). A site's number counts its element's sites in the structure's order.", "Spin–orbit coupling is left out, which can move the gradients at and beside Te. In our tests it moved some heavy elements' by next to nothing, and Bi's in Bi₂Se₃ by over half.", "The remaining notes are on the crystal's structure and ground state.", "The gap in r²SCAN is typically 20 to 30% too narrow, by our tests."], "caution": "Some of these results are doubtful; see the notes after them.", "values": {"sites": {"Te1": {"Vzz_1e21_V_per_m2": -6.77, "asymmetry": 0.68}, "Te2": {"Vzz_1e21_V_per_m2": -6.46, "asymmetry": 0.29}, "O1": {"Vzz_1e21_V_per_m2": 17.2, "asymmetry": 0.53, "Vzz_axis": "at 17° to its shortest bond (to Te)", "isotope": "17O", "quadrupole_coupling_size_MHz": 10.6, "highest_NQR_line_MHz": 3.04}, "O2": {"Vzz_1e21_V_per_m2": 15.7, "asymmetry": 0.63, "Vzz_axis": "at 23° to its shortest bond (to Te)", "isotope": "17O", "quadrupole_coupling_size_MHz": 9.71, "highest_NQR_line_MHz": 2.73}, "O3": {"Vzz_1e21_V_per_m2": 16.8, "asymmetry": 0.32, "Vzz_axis": "at 15° to its shortest bond (to Te)", "isotope": "17O", "quadrupole_coupling_size_MHz": 10.4, "highest_NQR_line_MHz": 3.06}, "O4": {"Vzz_1e21_V_per_m2": 16.5, "asymmetry": 0.49, "Vzz_axis": "at 21° to its shortest bond (to Te)", "isotope": "17O", "quadrupole_coupling_size_MHz": 10.2, "highest_NQR_line_MHz": 2.94}, "O5": {"Vzz_1e21_V_per_m2": 14.4, "asymmetry": 0.89, "Vzz_axis": "at 36° to its shortest bond (to Te)", "isotope": "17O", "quadrupole_coupling_size_MHz": 8.91, "highest_NQR_line_MHz": 2.4}, "O6": {"Vzz_1e21_V_per_m2": 13.4, "asymmetry": 0.9, "Vzz_axis": "at 38° to its shortest bond (to Te)", "isotope": "17O", "quadrupole_coupling_size_MHz": 8.32, "highest_NQR_line_MHz": 2.23}}}, "structure": {"cell": {"a": 9.569, "b": 7.975, "c": 5.051}, "sites": [["Te", "4a", 0.0898, 0.12, 0], ["Te", "4a", 0.1257, 0.5285, 0.2889], ["O", "4a", -0.0014, 0.0701, 0.3284], ["O", "4a", 0.0287, 0.5754, 0.9636], ["O", "4a", 0.065, 0.7506, 0.391], ["O", "4a", 0.1799, 0.3132, 0.1577], ["O", "4a", 0.2064, 0.1415, 0.6767], ["O", "4a", 0.2447, 0.4949, 0.5996]], "relaxed_in": "r²SCAN", "starting_structure": "a calculated one from the Materials Project"}, "ground_state": {"method": "r²SCAN", "program": "dft", "energy_above_hull_meV_per_atom": 61, "magnetic_order": "none"}, "notes_on_the_results": {"notes": ["By Löwdin's projections, O1's p orbital along the axis of Vzz holds 1.41 electrons, and the two across it 1.82 each on average; O3's p orbital along the axis of Vzz holds 1.42 electrons, and the two across it 1.83 each on average; O4's p orbital along the axis of Vzz holds 1.41 electrons, and the two across it 1.82 each on average. These counts move charge from anions to cations, so they compare only between sites with like neighbours, and to about 0.03 electron. In our tests such counts followed large changes of a gradient, but not always those of about 10%.", "Where the asymmetry is near 1, Vzz's sign and axis say little.", "The remaining notes are on the crystal's structure and ground state.", "The crystal lies 61 meV per atom above another structure of this formula, a measured one (COD 7035629) in space group R-3c."]}, "run_times": {"this_property": ["r²SCAN single point with electric field gradients (32 atoms, 108 k-points): 20 s on 16 vCPUs (AMD EPYC).", "r²SCAN single point (32 atoms, 108 k-points): 31 s on 16 vCPUs (Intel Xeon).", "Together these used 14 vCPU-minutes."]}}